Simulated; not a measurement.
{"formula": "Ni2MnGa", "space_group": "Fm-3m", "property": "surface energy and work function", "of": {"face": "(1 1 0)", "termination": "Ni2MnGa, with Ni2MnGa at 2.04 Å beneath it as cut"}, "method": {"name": "r²SCAN on a slab", "program": "dft", "known_error": "In our r²SCAN tests on four faces of Fe and Ni, work functions were 0.25 to 1.0 eV too low, and Fe's mean surface energy matched measurement; other magnets' are untested."}, "notes": ["The slab was started in the crystal's magnetic order, and no other was tried at the face.", "The surface stress is rough: in our test on one face of a metal, it went from 0.8 to 1.9 N/m with the mesh and the thickness.", "The moments are sizes, for each element's outermost atoms, however deep those lie. Each is within a sphere whose radius is about 0.4 of its atom's shortest bond, so a change in that bond at the face changes the value by that alone.", "The cut breaks 17.0 Mn–Ga (2.88 Å), 17.0 Ni–Ga (2.50 Å), 17.0 Ni–Mn (2.50 Å) and 17.0 Ni–Ni (2.88 Å) bonds per nm², for the two new faces together.", "The slab is bare and stoichiometric. A learned potential (PET-OMat) chose its cut and starting positions, from which r²SCAN relaxed it. A reconstruction may have been missed, and no other thickness was tried.", "The remaining notes are on the crystal's structure and ground state.", "A real form can lie above another if it is made at high pressure or temperature. DFT can also misrank two forms, as r²SCAN puts rutile above anatase, and hcp Co above bcc.", "r²SCAN can give a metal moments that are too large, or that the real one lacks, and can choose the wrong order."], "caution": "The crystal's structure or ground state is in some doubt; see the notes after the results.", "values": {"surface_energy_J_per_m2": 1.65, "work_function_eV": 4.67, "tensile_surface_stress_averaged_over_directions_N_per_m": 2.9, "outer_atoms_move_out_from_slab_middle_A": {"Ni": -0.13, "Mn": 0.12, "Ga": 0.11}, "moment_within_spheres_of_topmost_atoms_μB": {"Ni": 0.49, "Mn": 4.01}, "their_moment_within_spheres_in_the_crystal_μB": {"Ni": 0.56, "Mn": 3.65}}, "structure": {"cell": {"a": 5.769}, "sites": [["Ni", "8c", 0.25, 0.25, 0.25], ["Mn", "4a", 0, 0, 0], ["Ga", "4b", 0.5, 0.5, 0.5]], "relaxed_in": "r²SCAN", "starting_structure": "a calculated one from the Materials Project", "slab": {"atoms": 20, "thickness_A": 10.2, "surface_cell": {"a": 4.08, "b": 5.77, "gamma": 90.0}}}, "ground_state": {"method": "r²SCAN", "program": "dft", "energy_above_hull_meV_per_atom": 11, "magnetic_order": "ferromagnetic"}, "notes_on_the_results": {"notes": ["The remaining notes are on the crystal's structure and ground state.", "The crystal lies 11 meV per atom above another structure of this formula, one from the Materials Project in space group I4/mmm."]}, "run_times": {"this_property": ["The learned potential PET-OMat, first guess at the structure, which DFT may not use (4 atoms): 10 s on 4 vCPUs (AMD EPYC).", "The learned potential PET-OMat, screening and relaxations of candidate slabs, 3 runs (at most 96 atoms): from 24 s (1 face) to 83 s (7 faces) on 16 vCPUs, summing to 2.2 min.", "r²SCAN relaxation in a fixed cell, 6 runs (spin-polarised, cell with vacuum, 4 steps): from 25 s (16 atoms, 81 k-points) to 1.9 min (32 atoms, 54 k-points) on 16 vCPUs (AMD EPYC), summing to 5.7 min.", "r²SCAN single point, 8 runs (spin-polarised): from 26 s (8 atoms, 2,300 k-points) to 2.5 min (32 atoms, 112 k-points, cell with vacuum) on 16 vCPUs (AMD EPYC), summing to 9.2 min.", "r²SCAN single point, 3 runs (4 atoms, spin-polarised): from 56 s (3,920 k-points) to 2.1 min (4,480 k-points) on 4 vCPUs (AMD EPYC), summing to 4.0 min.", "Together these used 4.8 vCPU-hours.", "These runs were for 6 cuts of its faces together."]}}